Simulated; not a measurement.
{"formula": "YRuGa3", "space_group": "Pm-3m", "property": "vacancy", "of": {"defect": "Y vacancy", "charge": 0}, "method": {"name": "r²SCAN supercell, relaxed in a fixed cell", "program": "dft", "known_error": "In 25 pure metals the vacancy's energy was 0.3 eV from the measured one on average and up to 1.1 eV off; no alloy or metallic compound was checked, and of magnetic compounds only two oxides, whose O vacancies were 0.3 and 0.9 eV too high."}, "notes": ["It is in a supercell of 60 atoms that repeats every 11.1 Å.", "In the compound the chemical potential of Y is at most its element's, and wherever it is lower, the vacancy costs less by as much."], "structure": {"cell": {"a": 6.387}, "sites": [["Y", "3c", 0, 0.5, 0.5], ["Ru", "3d", 0.5, 0, 0], ["Ga", "1b", 0.5, 0.5, 0.5], ["Ga", "8g", 0.2091, 0.2091, 0.2091]], "relaxed_in": "r²SCAN", "starting_structure": "a calculated one from the Materials Project"}, "values": {"formation_energy_with_its_atom_put_in_its_element_eV": 3.22, "the_same_with_no_atom_moved_eV": 4.07, "element_as": "hcp Y (space group P6_3/mmc, ferromagnetic in r²SCAN, unlike the real metal; the moments lower that metal by about 40 meV per Y atom)", "change_of_net_moment_muB": 0.0}, "ground_state": {"method": "r²SCAN", "program": "dft", "energy_above_hull_meV_per_atom": 12, "magnetic_order": "none"}, "notes_on_the_results": {"notes": ["Relaxing moves the nearest atoms: 10 Ga by 0.09 to 0.28 Å inwards; 4 Ru by 0.02 Å outwards. The distances that shorten by 0.4 Å or more, to under 3.6 Å, are 8 Ga–Ga from 3.72 to 3.30 Å.", "A learned potential (PET-OMat) gave DFT its first guess, and found no other low minimum by pushing the atoms around this vacancy."]}, "run_times": {"this_property": ["The learned potential PET-OMat, relaxations of a supercell with a vacancy (59 atoms, 1 defect position): 27 s on 16 vCPUs (Intel Xeon).", "r²SCAN relaxation in a fixed cell, 2 runs (3×3×3 k-mesh): 16 s (59 atoms, 4 steps) and 72 s (60 atoms, 5 steps) on 16 vCPUs.", "r²SCAN single point, 4 runs (59 atoms): from 46 s (3×3×3 k-mesh) to 90 s (6×6×6 k-mesh) on 16 vCPUs (Intel Xeon), summing to 4.1 min.", "r²SCAN single point, 2 runs (15 atoms): 9 s (108 k-points) and 33 s (864 k-points) on 4 vCPUs (Intel Xeon 6975P-C).", "Together these used 99 vCPU-minutes.", "Its runs, timed or not, include those on the perfect crystal, but not any shared ones behind its element's energy."]}}